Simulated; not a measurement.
{"series": "A free film of a compound in the phase polar orthorhombic (Pca2₁) with (111) faces, 6 layers of cations thick, at its crystal's own lattice, with 1 × (OH⁻ added on the polarisation's positive face and H⁺ added on its negative one) in the cell, doped with 1 × (1 Sr for the host's cation and 1 O vacancy) in the cell", "what_changes": "the compound", "about": "These values are gathered from the members' own records, and the series may have further members that aren't given here. A pair of members is compared in the methods that have both. The methods disagree on it if two put it in opposite orders, each by more than any stated margin, and it's otherwise too close to tell if one is within that margin. Signs are counted likewise. A percentage is null where the mean size is within the margin. Agreement between methods doesn't show that they're right.", "quantities": [{"quantity": "the solution energy in the top layer, against the dopants' and the host's own compounds, in eV for each atom of the first-named dopant", "methods_and_checks": ["Single points, in VASP unless another code is named, on r²SCAN+rVV10 structures that the learned potential PET-MAD searched, at 0 K with static nuclei. One-shot HSE06 is HSE06's energy and levels on r²SCAN+rVV10's orbitals, without self-consistency. Each member is in the lowest form that was found to keep its phase and its dopants' depth, and their sites in those needn't be alike. r²SCAN+rVV10's segregation energies, against 4 estimated from annealed surfaces (Y in ZrO2 and Al2O3, Ca in MgO and Mg in Al2O3): 143% off on average (our mark is 50%), and 3 are too large in size; 4 of 4 have the right sign. This missed our marks. Their trends across dopants, and the solution energies, are unchecked. A search with twice the effort, from another seed, found a lower form, by over 0.05 eV a cell, in 3 of 35 of the dopants' depths that keep their phase. The largest gain was 1.05 eV a cell, or 70% of their mean solution energy."], "members": [{"member": "ZrO2", "note": "Its record lists doubts. With the dopants in the middle, a lower form only narrowly fails our mark for keeping the phase, so no value here counts from there. Its top is the polarisation's negative face.", "r²SCAN+rVV10": -1.302, "r²SCAN": -1.294, "PBEsol": -1.292, "LDA": -1.387, "one-shot HSE06": -1.347}, {"member": "Hf0.5Zr0.5O2", "note": "Its record lists doubts. With the dopants in the middle, the bonds of a face's layer change by 0.41 Å, though the film passes our mark, so the values that count from it include that rearrangement. Its top is the polarisation's negative face.", "r²SCAN+rVV10": -1.395, "r²SCAN": -1.375, "PBEsol": -1.358, "LDA": -1.469, "one-shot HSE06": -1.408}], "agreement": {"margin": 0.03, "all methods": {"on_each_member's_sign": {"agree": 2, "disagree": 0}, "on_each_pair's_order": {"agree": 1, "disagree": 0}}, "r²SCAN against r²SCAN+rVV10": {"on_each_member's_sign": {"agree": 2, "disagree": 0}, "on_each_pair's_order": {"agree": 1, "disagree": 0}, "mean_difference": 0.014, "mean_absolute_difference_as_percent_of_the_mean_size": 1.0, "mean_absolute_difference_in_changes_between_members_as_percent_of_their_mean_size": 12.9}, "PBEsol against r²SCAN+rVV10": {"on_each_member's_sign": {"agree": 2, "disagree": 0}, "on_each_pair's_order": {"agree": 1, "disagree": 0}, "mean_difference": 0.0235, "mean_absolute_difference_as_percent_of_the_mean_size": 1.7, "mean_absolute_difference_in_changes_between_members_as_percent_of_their_mean_size": 29.0}, "LDA against r²SCAN+rVV10": {"on_each_member's_sign": {"agree": 2, "disagree": 0}, "on_each_pair's_order": {"agree": 1, "disagree": 0}, "mean_difference": -0.0795, "mean_absolute_difference_as_percent_of_the_mean_size": 5.9, "mean_absolute_difference_in_changes_between_members_as_percent_of_their_mean_size": 11.8}, "one-shot HSE06 against r²SCAN+rVV10": {"on_each_member's_sign": {"agree": 2, "disagree": 0}, "on_each_pair's_order": {"agree": 1, "disagree": 0}, "mean_difference": -0.029, "mean_absolute_difference_as_percent_of_the_mean_size": 2.2, "mean_absolute_difference_in_changes_between_members_as_percent_of_their_mean_size": 34.4}}}, {"quantity": "the change in the top's vacuum level over the bottom's, with the dopants in the top layer, in eV", "methods_and_checks": ["Single points, in VASP unless another code is named, on r²SCAN+rVV10 structures that the learned potential PET-MAD searched, at 0 K with static nuclei. One-shot HSE06 is HSE06's energy and levels on r²SCAN+rVV10's orbitals, without self-consistency. Each member is in the lowest form that was found to keep its phase and its dopants' depth, and their sites in those needn't be alike. It hasn't been checked against measurements. A search with twice the effort, from another seed, found a lower form, by over 0.05 eV a cell, in 3 of 35 of the dopants' depths that keep their phase. The largest gain was 1.05 eV a cell, or 70% of their mean solution energy. With hydrogen on the faces, the levels depend on which of several nearly tied arrangements is lowest. In 33 of our first 94 watered films with several forms, those within 0.1 eV of each other differed by over 0.5 eV in the vacuum's step, and by up to 1.9 eV, or 30% of an ionisation energy. A doped film often has several nearly tied forms, and which is lowest can change the vacuum's step by 1 eV, or as much as its whole size."], "members": [{"member": "ZrO2", "note": "Its record lists doubts. With the dopants in the middle, a lower form only narrowly fails our mark for keeping the phase, so no value here counts from there. Its top is the polarisation's negative face.", "r²SCAN+rVV10": -0.78, "r²SCAN": -0.78, "PBEsol": -0.73, "LDA": -0.72}, {"member": "Hf0.5Zr0.5O2", "note": "Its record lists doubts. With the dopants in the middle, the bonds of a face's layer change by 0.41 Å, though the film passes our mark, so the values that count from it include that rearrangement. Its top is the polarisation's negative face.", "r²SCAN+rVV10": -0.82, "r²SCAN": -0.82, "PBEsol": -0.76, "LDA": -0.76}], "agreement": {"margin": 0.05, "all methods": {"on_each_member's_sign": {"agree": 2, "disagree": 0}, "on_each_pair's_order": {"agree": 0, "disagree": 0, "too_close_to_tell": 1}}, "r²SCAN against r²SCAN+rVV10": {"on_each_member's_sign": {"agree": 2, "disagree": 0}, "on_each_pair's_order": {"agree": 0, "disagree": 0, "too_close_to_tell": 1}, "mean_difference": 0.0, "mean_absolute_difference_as_percent_of_the_mean_size": 0.0, "mean_absolute_difference_in_changes_between_members_as_percent_of_their_mean_size": null}, "PBEsol against r²SCAN+rVV10": {"on_each_member's_sign": {"agree": 2, "disagree": 0}, "on_each_pair's_order": {"agree": 0, "disagree": 0, "too_close_to_tell": 1}, "mean_difference": 0.055, "mean_absolute_difference_as_percent_of_the_mean_size": 6.9, "mean_absolute_difference_in_changes_between_members_as_percent_of_their_mean_size": null}, "LDA against r²SCAN+rVV10": {"on_each_member's_sign": {"agree": 2, "disagree": 0}, "on_each_pair's_order": {"agree": 0, "disagree": 0, "too_close_to_tell": 1}, "mean_difference": 0.06, "mean_absolute_difference_as_percent_of_the_mean_size": 7.5, "mean_absolute_difference_in_changes_between_members_as_percent_of_their_mean_size": null}}}]}